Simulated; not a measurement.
{"formula": "SrRh2Al5", "space_group": "Immm", "property": "optical response and colour of a metal", "method": {"name": "r²SCAN", "program": "dft", "known_error": "In our tests on 21 metals, its reflectance near 633 nm missed the measured one by 4 percentage points in the median, but by 19 to 28 in copper, TiN and AuAl₂, and in an earlier test by 38 in VN."}, "notes": ["The spectrum is that of independent particles, without local fields or spin–orbit coupling. The free electrons' damping isn't calculated, but taken as 0.1 eV. The transitions between bands are smeared by 0.1 eV, and their lifetimes, which would smooth peaks and dips, are left out.", "A reflectance is a flat surface's at normal incidence, and the colour is that of its mirror reflection in daylight. They and ε are means over polarisations. The film is free-standing and has that mean ε, and the sunlight is AM1.5G. The sphere is far smaller than the wavelength, and a value for a range is a mean over photon energy.", "The lowest plasmon is taken as the first energy at which ε₁ rises through zero with an ε₂ under 2, or under 5 if that zero is sharp. The strongest peak of energy loss can lie far higher. Over 8 eV ε₁ often grazes zero, so the plasmon can be many eV wide, and another zero could have counted. Its energy hasn't been tested against measurement."], "values": {"unscreened_plasma_energy_of_free_electrons_eV": 4.99, "least_unscreened_plasma_energy_over_polarisations_eV": 4.2, "polarisation_of_plasmon_and_onset": "along a", "lowest_plasmon_eV": 14.77, "interband_onset_eV": null, "reflectance_percent": {"450 nm": 47, "550 nm": 55, "633 nm": 63, "650 nm": 66}, "permittivity_at_633_nm": {"ε1": -8.2, "ε2": 10}, "interband_ε2": {"0.5 eV": 61, "0.75 eV": 58, "1 eV": 39, "1.25 eV": 29, "1.5 eV": 18, "2 eV": 9.7, "3 eV": 8.6, "5 eV": 6.6}, "plasmonic_quality_−ε1/ε2_at_633_nm": 0.81, "colour_CIELAB": {"L*": 79, "a*": 3, "b*": 8, "C*": 8}, "sunlight_absorbed_by_an_opaque_piece_percent": 35, "daylight_through_a_10_nm_film_percent": 38, "width_of_hyperbolic_range_eV": 0.0, "absorption_of_a_small_sphere_in_water_um2_per_um3": {"400 to 700 nm": 25, "700 to 1350 nm": 4.6}, "mean_interband_ε2_from_800_to_2500_nm": 41}, "structure": {"cell": {"a": 4.053, "b": 7.301, "c": 10.083}, "sites": [["Sr", "2a", 0, 0, 0], ["Rh", "4j", 0.5, 0, 0.266], ["Al", "2d", 0.5, 0, 0.5], ["Al", "8l", 0, 0.1889, 0.339]], "relaxed_in": "r²SCAN", "starting_structure": "a calculated one from the Alexandria database"}, "ground_state": {"method": "r²SCAN", "program": "dft", "energy_above_hull_meV_per_atom": 42, "magnetic_order": "none"}, "notes_on_the_results": {"notes": ["The free electrons' plasma energy is 4.99 eV (5.8 along a, 4.2 along b and 4.8 along c). The plasmon is given for light polarised along a, where the crystal conducts best. With the transitions between bands, the lowest plasmon lies at 14.77 eV, where that polarisation's ε₁ rises through zero and ε₂, with the free electrons' part, is 0.60.", "For light polarised along a, the ε₂ of the transitions between bands is already over 1 at 0.3 eV, the lowest energy that is looked at, so no onset is given. A clear window, in which it stays under 1 just above the plasmon, is looked for only where the plasmon lies under 5 eV.", "At 633 nm, by axis, ε is −7.8 + 9.9i along a, −11 + 11i along b and −6.0 + 9.7i along c. Depending on the polarisation, it reflects 63% along a, 69% along b and 58% along c, a contrast of 11 points.", "The absorption of a small sphere of it in water has no strong, clear peak between 0.5 and 5 eV, but rises to 77 μm² per μm³ by 5 eV. The sphere's plasmon needs ε₁ near −3.5 and a small ε₂.", "From 2.66 eV to 4.31 eV, ε₁ is negative for one polarisation and positive for another, and that is the widest of several such stretches. But to count as hyperbolic it has to be larger in size than ε₂ in both, and no such range is 0.05 eV wide. Within that stretch it comes nearest at 3.51 eV, where ε is −0.87 + 7.7i along a, −1.2 + 7.4i along b and 1.4 + 9.2i along c."]}, "run_times": {"this_property": ["r²SCAN single point with independent-particle optics (8 atoms, 432 k-points, 216-point k-mesh for the optics, 91 bands, k·p interpolation between the k-points): 63 s on 4 vCPUs (AMD EPYC)."]}}